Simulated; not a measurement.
{"formula": "Y3Zr", "space_group": "P-6m2", "property": "electric field gradients and quadrupole couplings", "method": {"name": "r²SCAN", "program": "dft", "known_error": "In our tests on 74 crystals, none a known magnet or with a U, 83 quadrupole couplings lay typically 10% from the measured ones, but small ones can be far off, and in four salts with nearly degenerate d orbitals Fe's Mössbauer splittings were mostly 1.6 to 3 times too large."}, "notes": ["The gradients are for atoms at rest. Vzz is the tensor's principal value of largest size. A coupling is the size of eQVzz/h, for the isotope's tabulated quadrupole moment Q (Stone, IAEA, INDC(NDS)-0833, 2021). A site's number counts its element's sites in the structure's order.", "The gradients are those of the magnetic state, whose order, uneven filling of the orbitals or slight distortion can give a site a gradient or an asymmetry that the structure's symmetry forbids. Where it makes a site's atoms differ, the largest is given. An NQR line leaves out the hyperfine field of that order, which would split it.", "The remaining notes are on the crystal's structure and ground state.", "r²SCAN can give a metal moments that are too large, or that the real one lacks, and can choose the wrong order."], "caution": "Some of these results are doubtful; see the notes after them.", "values": {"sites": {"Y1": {"Vzz_1e21_V_per_m2": -0.17, "asymmetry": 0.0}, "Y2": {"Vzz_1e21_V_per_m2": 1.2, "asymmetry": 0.0}, "Zr": {"Vzz_1e21_V_per_m2": 9.85, "asymmetry": 0.0, "Vzz_axis": "along c", "isotope": "91Zr", "quadrupole_coupling_size_MHz": 41.9, "highest_NQR_line_MHz": 12.6}}}, "structure": {"cell": {"a": 3.55, "c": 11.203}, "sites": [["Y", "1a", 0, 0, 0], ["Y", "2h", "1/3", "2/3", 0.2667], ["Zr", "1b", 0, 0, 0.5]], "relaxed_in": "r²SCAN", "starting_structure": "a calculated one from the Alexandria database"}, "ground_state": {"method": "r²SCAN", "program": "dft", "energy_above_hull_meV_per_atom": 78, "magnetic_order": "antiferromagnetic"}, "notes_on_the_results": {"notes": ["At Y1 and Y2, a coarser mesh of k-points may change the gradient by up to a quarter, or by 0.04 × 10²¹ V/m² where it is small."]}, "run_times": {"this_property": ["r²SCAN single point with electric field gradients, 2 runs (8 atoms, spin-polarised): 52 s (900 k-points) and 87 s (2,116 k-points) on 16 vCPUs (AMD EPYC)."]}}